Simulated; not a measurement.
{"material": "amorphous Mg₀.₆Lu₀.₄O₁.₂ on 4H-SiC", "family": "amorphous insulators on GaN and silicon carbide", "design": {"channel": "4H-SiC", "host": "Mg", "guest": "Lu", "share": 0.4, "nitrogen": 0}, "what": "one periodic stack of amorphous Mg₀.₆Lu₀.₄O₁.₂ and 4H-SiC(0001), with two interfaces", "formula": "Lu20Mg30C120H24O72Si120", "method": "Quenched from the melt with the learned potential PET-MAD, and partly relaxed in r²SCAN with the channel's inner planes held. The barriers use this stack's line-up, HSE06 edges for the channel, and dielectric-dependent PBE0 edges for the vibrating glass. The channel is two mirrored halves, whose backs are capped with hydrogen and face each other across a gap.", "check_against_measurements": {"summary": "Barriers for holes were compared with 18 photoemission values from three groups, mostly of simple oxides on GaN. A change of insulator within one group's values was 0.63 eV off, against 1.03 eV for predicting no change, but among the metal oxides alone it was hardly better than predicting no change. Barriers for electrons failed the same check (1.6 eV off, no better than no change), and oxynitrides, the interface's own dipole and the other properties are unchecked.", "properties": {"barrier for holes": {"bar": "missed, with an error in a change of 0.63 eV, where 0.5 was allowed and predicting no change gives 1.03", "least_change_taken_as_resolved": "0.65 eV"}}, "failed": {"barrier for electrons": "an error in a change of 1.63 eV, against a bar of 0.50 and 1.60 for predicting no change"}}, "known_limit": "Against 12 measured cases on GaN and SiC, ten of this method's conduction edges were within about 0.8 eV, as often high as low. MgO's was about 3 eV too low, and that of an oxide of Al and Ti 1.5 eV too high. So a change in the barrier for electrons between insulators was no better than predicting none.", "caveats": ["By our own rule, a cell is partly crystallised if its cations' strongest Bragg peak is over half a perfect crystal's. Glassy ones have 0.15 to 0.4 of it, and some lie between.", "The hybrid's gaps of these glasses can miss those of real films by about 2 eV either way. Silica's is 9.9 eV against a measured 8.9 (Afanas'ev and Stesmans, 2000), and MgO's barriers on GaN are 2.3 eV for holes and 0.1 for electrons, against a measured 1.2 and 2.8 (Supardan and colleagues, 2019)."], "why_null": "On GaN, this method put the conduction edge about 3 eV too low for MgO, and 1.5 eV too high for an oxide of Al and Ti, so it gives no barrier for electrons for insulators like those.", "quench_ps": 13.8, "partly_crystallised": false, "strongest_bragg_peak_of_the_cations": 0.267, "barriers_ev": {"electrons": null, "holes": 2.138}, "r2scan_gap_at_one_k_point_ev": 1.817, "largest_force_left_ev_angstrom": 0.082, "structure_from_learned_potential": {"lattice_angstrom": [[9.228, 5.328, 0.0], [-9.228, 5.328, 0.0], [0.0, 0.0, 46.093]], "sites_fractional": [["Si", 0.0002, 0.5033, 0.5969], ["Si", 0.1627, 0.8356, 0.5953], ["Si", 0.9958, 0.0021, 0.5955], ["Si", 0.1662, 0.336, 0.5961], ["Si", 0.3305, 0.6705, 0.5934], ["Si", 0.3329, 0.1681, 0.587], ["Si", 0.4994, 0.507, 0.5947], ["Si", 0.6642, 0.8327, 0.5949], ["Si", 0.5016, 0.0016, 0.5938], ["Si", 0.6688, 0.3363, 0.5955], ["Si", 0.8321, 0.6684, 0.5953], ["Si", 0.8291, 0.1674, 0.5945], ["C", 0.1635, 0.6702, 0.581], ["C", 0.3323, 0.0004, 0.5808], ["C", 0.1648, 0.1679, 0.5817], ["C", 0.3309, 0.5011, 0.581], ["C", 0.5, 0.8351, 0.5804], ["C", 0.5004, 0.3371, 0.5821], ["C", 0.6667, 0.6681, 0.5807], ["C", 0.8314, 0.0012, 0.581], ["C", 0.6649, 0.17, 0.5804], ["C", 0.8328, 0.5022, 0.5816], ["C", 0.9977, 0.8365, 0.5817], ["C", 0.9998, 0.3349, 0.5822], ["Si", 0.1653, 0.6668, 0.5402], ["Si", 0.333, 0.9992, 0.5391], ["Si", 0.1654, 0.1668, 0.5394], ["Si", 0.3326, 0.5004, 0.5401], ["Si", 0.5005, 0.8337, 0.5397], ["Si", 0.501, 0.3347, 0.5395], ["Si", 0.6669, 0.6672, 0.54], ["Si", 0.8327, 0.9997, 0.5401], ["Si", 0.667, 0.1675, 0.5398], ["Si", 0.8337, 0.5004, 0.5405], ["Si", 0.9989, 0.8332, 0.5403], ["Si", 0.0001, 0.3342, 0.5407], ["C", 0.1667, 0.5, 0.5264], ["C", 0.3333, 0.8333, 0.5264], ["C", 0.1667, 1.0, 0.5264], ["C", 0.3333, 0.3333, 0.5264], ["C", 0.5, 0.6667, 0.5264], ["C", 0.5, 0.1667, 0.5264], ["C", 0.6667, 0.5, 0.5264], ["C", 0.8333, 0.8333, 0.5264], ["C", 0.6667, 1.0, 0.5264], ["C", 0.8333, 0.3333, 0.5264], ["C", 0.0, 0.6667, 0.5264], ["C", 0.0, 0.1667, 0.5264], ["Si", 0.1667, 0.5, 0.4853], ["Si", 0.3333, 0.8333, 0.4853], ["Si", 0.1667, 1.0, 0.4853], ["Si", 0.3333, 0.3333, 0.4853], ["Si", 0.5, 0.6667, 0.4853], ["Si", 0.5, 0.1667, 0.4853], ["Si", 0.6667, 0.5, 0.4853], ["Si", 0.8333, 0.8333, 0.4853], ["Si", 0.6667, 1.0, 0.4853], ["Si", 0.8333, 0.3333, 0.4853], ["Si", 0.0, 0.6667, 0.4853], ["Si", 0.0, 0.1667, 0.4853], ["C", 0.1667, 0.6667, 0.4716], ["C", 0.3333, 0.0, 0.4716], ["C", 0.1667, 0.1667, 0.4716], ["C", 0.3333, 0.5, 0.4716], ["C", 0.5, 0.8333, 0.4716], ["C", 0.5, 0.3333, 0.4716], ["C", 0.6667, 0.6667, 0.4716], ["C", 0.8333, 0.0, 0.4716], ["C", 0.6667, 0.1667, 0.4716], ["C", 0.8333, 0.5, 0.4716], ["C", 0.0, 0.8333, 0.4716], ["C", 0.0, 0.3333, 0.4716], ["Si", 0.1667, 0.6667, 0.4307], ["Si", 0.3333, 0.0, 0.4307], ["Si", 0.1667, 0.1667, 0.4307], ["Si", 0.3333, 0.5, 0.4307], ["Si", 0.5, 0.8333, 0.4307], ["Si", 0.5, 0.3333, 0.4307], ["Si", 0.6667, 0.6667, 0.4307], ["Si", 0.8333, 0.0, 0.4307], ["Si", 0.6667, 0.1667, 0.4307], ["Si", 0.8333, 0.5, 0.4307], ["Si", 0.0, 0.8333, 0.4307], ["Si", 0.0, 0.3333, 0.4307], ["C", 1.0, 0.5, 0.4171], ["C", 0.1667, 0.8333, 0.4171], ["C", 0.0, 0.0, 0.4171], ["C", 0.1667, 0.3333, 0.4171], ["C", 0.3333, 0.6667, 0.4171], ["C", 0.3333, 0.1667, 0.4171], ["C", 0.5, 0.5, 0.4171], ["C", 0.6667, 0.8333, 0.4171], ["C", 0.5, 1.0, 0.4171], ["C", 0.6667, 0.3333, 0.4171], ["C", 0.8333, 0.6667, 0.4171], ["C", 0.8333, 0.1667, 0.4171], ["Si", 1.0, 0.5, 0.376], ["Si", 0.1667, 0.8333, 0.376], ["Si", 0.0, 0.0, 0.376], ["Si", 0.1667, 0.3333, 0.376], ["Si", 0.3333, 0.6667, 0.376], ["Si", 0.3333, 0.1667, 0.376], ["Si", 0.5, 0.5, 0.376], ["Si", 0.6667, 0.8333, 0.376], ["Si", 0.5, 1.0, 0.376], ["Si", 0.6667, 0.3333, 0.376], ["Si", 0.8333, 0.6667, 0.376], ["Si", 0.8333, 0.1667, 0.376], ["C", 0.1667, 0.6667, 0.3624], ["C", 0.3333, 0.0, 0.3624], ["C", 0.1667, 0.1667, 0.3624], ["C", 0.3333, 0.5, 0.3624], ["C", 0.5, 0.8333, 0.3624], ["C", 0.5, 0.3333, 0.3624], ["C", 0.6667, 0.6667, 0.3624], ["C", 0.8333, 0.0, 0.3624], ["C", 0.6667, 0.1667, 0.3624], ["C", 0.8333, 0.5, 0.3624], ["C", 0.0, 0.8333, 0.3624], ["C", 0.0, 0.3333, 0.3624], ["H", 0.1667, 0.6667, 0.3391], ["H", 0.3333, 0.0, 0.3391], ["H", 0.1667, 0.1667, 0.3391], ["H", 0.3333, 0.5, 0.3391], ["H", 0.5, 0.8333, 0.3391], ["H", 0.5, 0.3333, 0.3391], ["H", 0.6667, 0.6667, 0.3391], ["H", 0.8333, 0.0, 0.3391], ["H", 0.6667, 0.1667, 0.3391], ["H", 0.8333, 0.5, 0.3391], ["H", 0.0, 0.8333, 0.3391], ["H", 0.0, 0.3333, 0.3391], ["Si", 0.0029, 0.5015, 0.9997], ["Si", 0.1711, 0.8351, 0.0002], ["Si", 0.0047, 0.0016, 0.0005], ["Si", 0.1689, 0.3357, 0.0001], ["Si", 0.3369, 0.669, 1.0], ["Si", 0.3382, 0.1701, 1.0], ["Si", 0.4991, 0.5032, 0.9999], ["Si", 0.6715, 0.839, 0.0003], ["Si", 0.5034, 0.0054, 0.9991], ["Si", 0.6693, 0.3377, 0.9989], ["Si", 0.8356, 0.6664, 0.9998], ["Si", 0.8407, 0.1728, 0.9999], ["C", 0.1703, 0.6689, 0.0134], ["C", 0.3365, 0.0024, 0.0134], ["C", 0.1704, 0.1689, 0.0135], ["C", 0.3354, 0.5033, 0.014], ["C", 0.5032, 0.8376, 0.0128], ["C", 0.5027, 0.3376, 0.0133], ["C", 0.6692, 0.6695, 0.0128], ["C", 0.8376, 0.0031, 0.0136], ["C", 0.6696, 0.1702, 0.0127], ["C", 0.8358, 0.5015, 0.0132], ["C", 0.0024, 0.8327, 0.0135], ["C", 0.004, 0.3373, 0.014], ["Si", 0.1672, 0.6668, 0.0546], ["Si", 0.3339, 0.0004, 0.0546], ["Si", 0.1673, 0.1672, 0.0546], ["Si", 0.3335, 0.5005, 0.0548], ["Si", 0.5005, 0.8343, 0.0544], ["Si", 0.5004, 0.3341, 0.0544], ["Si", 0.6671, 0.667, 0.0545], ["Si", 0.834, 0.0005, 0.0547], ["Si", 0.6669, 0.1674, 0.0542], ["Si", 0.8336, 0.5, 0.0544], ["Si", 0.0003, 0.8329, 0.0547], ["Si", 0.0006, 0.3341, 0.0547], ["C", 0.1667, 0.5, 0.0682], ["C", 0.3333, 0.8333, 0.0682], ["C", 0.1667, 1.0, 0.0682], ["C", 0.3333, 0.3333, 0.0682], ["C", 0.5, 0.6667, 0.0682], ["C", 0.5, 0.1667, 0.0682], ["C", 0.6667, 0.5, 0.0682], ["C", 0.8333, 0.8333, 0.0682], ["C", 0.6667, 1.0, 0.0682], ["C", 0.8333, 0.3333, 0.0682], ["C", 0.0, 0.6667, 0.0682], ["C", 0.0, 0.1667, 0.0682], ["Si", 0.1667, 0.5, 0.1093], ["Si", 0.3333, 0.8333, 0.1093], ["Si", 0.1667, 1.0, 0.1093], ["Si", 0.3333, 0.3333, 0.1093], ["Si", 0.5, 0.6667, 0.1093], ["Si", 0.5, 0.1667, 0.1093], ["Si", 0.6667, 0.5, 0.1093], ["Si", 0.8333, 0.8333, 0.1093], ["Si", 0.6667, 1.0, 0.1093], ["Si", 0.8333, 0.3333, 0.1093], ["Si", 0.0, 0.6667, 0.1093], ["Si", 0.0, 0.1667, 0.1093], ["C", 0.1667, 0.6667, 0.1229], ["C", 0.3333, 0.0, 0.1229], ["C", 0.1667, 0.1667, 0.1229], ["C", 0.3333, 0.5, 0.1229], ["C", 0.5, 0.8333, 0.1229], ["C", 0.5, 0.3333, 0.1229], ["C", 0.6667, 0.6667, 0.1229], ["C", 0.8333, 0.0, 0.1229], ["C", 0.6667, 0.1667, 0.1229], ["C", 0.8333, 0.5, 0.1229], ["C", 0.0, 0.8333, 0.1229], ["C", 0.0, 0.3333, 0.1229], ["Si", 0.1667, 0.6667, 0.1639], ["Si", 0.3333, 0.0, 0.1639], ["Si", 0.1667, 0.1667, 0.1639], ["Si", 0.3333, 0.5, 0.1639], ["Si", 0.5, 0.8333, 0.1639], ["Si", 0.5, 0.3333, 0.1639], ["Si", 0.6667, 0.6667, 0.1639], ["Si", 0.8333, 0.0, 0.1639], ["Si", 0.6667, 0.1667, 0.1639], ["Si", 0.8333, 0.5, 0.1639], ["Si", 0.0, 0.8333, 0.1639], ["Si", 0.0, 0.3333, 0.1639], ["C", 1.0, 0.5, 0.1774], ["C", 0.1667, 0.8333, 0.1774], ["C", 0.0, 0.0, 0.1774], ["C", 0.1667, 0.3333, 0.1774], ["C", 0.3333, 0.6667, 0.1774], ["C", 0.3333, 0.1667, 0.1774], ["C", 0.5, 0.5, 0.1774], ["C", 0.6667, 0.8333, 0.1774], ["C", 0.5, 1.0, 0.1774], ["C", 0.6667, 0.3333, 0.1774], ["C", 0.8333, 0.6667, 0.1774], ["C", 0.8333, 0.1667, 0.1774], ["Si", 1.0, 0.5, 0.2185], ["Si", 0.1667, 0.8333, 0.2185], ["Si", 0.0, 0.0, 0.2185], ["Si", 0.1667, 0.3333, 0.2185], ["Si", 0.3333, 0.6667, 0.2185], ["Si", 0.3333, 0.1667, 0.2185], ["Si", 0.5, 0.5, 0.2185], ["Si", 0.6667, 0.8333, 0.2185], ["Si", 0.5, 1.0, 0.2185], ["Si", 0.6667, 0.3333, 0.2185], ["Si", 0.8333, 0.6667, 0.2185], ["Si", 0.8333, 0.1667, 0.2185], ["C", 0.1667, 0.6667, 0.2322], ["C", 0.3333, 0.0, 0.2322], ["C", 0.1667, 0.1667, 0.2322], ["C", 0.3333, 0.5, 0.2322], ["C", 0.5, 0.8333, 0.2322], ["C", 0.5, 0.3333, 0.2322], ["C", 0.6667, 0.6667, 0.2322], ["C", 0.8333, 0.0, 0.2322], ["C", 0.6667, 0.1667, 0.2322], ["C", 0.8333, 0.5, 0.2322], ["C", 0.0, 0.8333, 0.2322], ["C", 0.0, 0.3333, 0.2322], ["H", 0.1667, 0.6667, 0.2554], ["H", 0.3333, 0.0, 0.2554], ["H", 0.1667, 0.1667, 0.2554], ["H", 0.3333, 0.5, 0.2554], ["H", 0.5, 0.8333, 0.2554], ["H", 0.5, 0.3333, 0.2554], ["H", 0.6667, 0.6667, 0.2554], ["H", 0.8333, 0.0, 0.2554], ["H", 0.6667, 0.1667, 0.2554], ["H", 0.8333, 0.5, 0.2554], ["H", 0.0, 0.8333, 0.2554], ["H", 0.0, 0.3333, 0.2554], ["O", 0.4976, 0.4924, 0.6882], ["Mg", 0.8162, 0.9985, 0.6508], ["O", 0.3469, 0.4009, 0.8069], ["O", 0.3225, 0.5495, 0.746], ["O", 0.8501, 0.1778, 0.9651], ["O", 0.4676, 0.6255, 0.8637], ["Lu", 0.646, 0.4291, 0.7135], ["O", 0.6728, 0.8431, 0.964], ["O", 0.18, 0.6646, 0.914], ["O", 0.0107, 0.9901, 0.9653], ["Lu", 0.644, 0.8388, 0.8761], ["O", 0.1825, 0.2094, 0.7542], ["Mg", 0.7185, 0.5533, 0.7743], ["O", 0.1549, 0.8183, 0.6906], ["O", 0.8748, 0.7016, 0.7968], ["Lu", 0.8285, 0.9791, 0.7219], ["Lu", 0.0244, 0.8759, 0.6638], ["O", 0.6667, 0.8277, 0.6303], ["Lu", 0.8487, 0.8462, 0.9362], ["Mg", 0.3562, 0.9532, 0.7829], ["Mg", 0.3391, 0.8306, 0.9394], ["O", 0.3905, 0.7077, 0.6823], ["O", 0.7538, 0.5719, 0.8619], ["O", 0.3267, 0.6747, 0.6282], ["O", 0.6349, 0.8726, 0.7441], ["O", 0.4635, 0.0414, 0.6844], ["O", 0.1746, 0.3315, 0.6315], ["O", 0.5992, 0.994, 0.8565], ["O", 0.5576, 0.5114, 0.749], ["Lu", 0.5457, 0.4734, 0.8762], ["Mg", 0.0159, 0.3783, 0.8323], ["O", 0.0115, 0.5108, 0.9643], ["O", 0.8868, 0.1471, 0.6843], ["O", 0.4927, 0.3469, 0.9151], ["Mg", 0.5191, 0.1968, 0.9376], ["Mg", 0.6482, 0.5014, 0.9419], ["Mg", 0.1536, 0.7998, 0.8897], ["Lu", 0.0595, 0.2093, 0.8975], ["Lu", 0.3293, 0.3766, 0.7231], ["O", 0.7721, 0.349, 0.6873], ["O", 0.3449, 0.1691, 0.9643], ["O", 0.9441, 0.8783, 0.7395], ["Lu", 0.9471, 0.3439, 0.7097], ["O", 0.9429, 0.2191, 0.8598], ["Mg", 0.5273, 0.6721, 0.7556], ["O", 0.3417, 0.6709, 0.9637], ["O", 0.1889, 0.1469, 0.9178], ["Mg", 0.5114, 0.6849, 0.9406], ["Lu", 0.3812, 0.6054, 0.8197], ["Mg", 0.8964, 0.7675, 0.8746], ["O", 0.4419, 0.249, 0.73], ["Lu", 0.7779, 0.2984, 0.7785], ["Mg", 0.8452, 0.504, 0.6542], ["Mg", 0.2956, 0.2291, 0.8294], ["Mg", 0.3188, 0.3261, 0.94], ["O", 0.6235, 0.3676, 0.7932], ["Lu", 0.3337, 0.8431, 0.6595], ["O", 0.0839, 0.5666, 0.7302], ["Lu", 0.9975, 0.7101, 0.7259], ["O", 0.6636, 0.3461, 0.9635], ["O", 0.3195, 0.1092, 0.7989], ["Lu", 0.6543, 0.1671, 0.6593], ["Mg", 0.8001, 0.8272, 0.8088], ["O", 0.3478, 0.7604, 0.7888], ["Lu", 0.3022, 0.0422, 0.7106], ["Mg", 0.166, 0.5008, 0.943], ["Mg", 0.5778, 0.905, 0.7828], ["Mg", 0.1793, 0.0017, 0.9425], ["Mg", 0.7525, 0.1976, 0.8652], ["O", 0.6573, 0.6674, 0.913], ["O", 0.8094, 0.4766, 0.7465], ["O", 0.8346, 0.6702, 0.6314], ["Mg", 0.5471, 0.2073, 0.8208], ["O", 0.1748, 0.3964, 0.6927], ["O", 0.5035, 0.5195, 0.6298], ["O", 0.8337, 0.6595, 0.9632], ["O", 0.2306, 0.4252, 0.9099], ["Mg", 0.0352, 0.2366, 0.7742], ["O", 0.1554, 0.1496, 0.8606], ["Lu", 0.6962, 0.0441, 0.9364], ["O", 0.8187, 0.8702, 0.6808], ["O", 0.3205, 0.9828, 0.9063], ["Mg", 0.2623, 0.6141, 0.7125], ["O", 0.671, 0.3383, 0.6311], ["O", 0.0266, 0.4051, 0.7898], ["O", 0.5037, 0.8409, 0.9132], ["O", 0.8083, 0.1522, 0.6294], ["O", 0.8778, 0.2026, 0.746], ["O", 0.1769, 0.8359, 0.9639], ["O", 0.6503, 0.1683, 0.9063], ["O", 0.4962, 0.0007, 0.6288], ["Mg", 0.1824, 0.583, 0.7687], ["Mg", 0.4284, 0.3128, 0.776], ["Lu", 0.1015, 0.9987, 0.7724], ["O", 0.8053, 0.3383, 0.8305], ["Mg", 0.0881, 0.2084, 0.6671], ["O", 0.5011, 0.0092, 0.9626], ["O", 0.0507, 0.7552, 0.8545], ["O", 0.1624, 0.0886, 0.6843], ["O", 0.9944, 0.0153, 0.6311], ["O", 0.1865, 0.5471, 0.8451], ["Mg", 0.0143, 0.6674, 0.9422], ["Lu", 0.3357, 0.5198, 0.657], ["Lu", 0.8964, 0.5818, 0.8309], ["O", 0.1669, 0.8537, 0.6305], ["O", 0.8348, 0.0021, 0.908], ["O", 0.177, 0.3457, 0.9651], ["O", 0.9966, 0.8022, 0.9132], ["O", 0.5978, 0.7416, 0.7982], ["O", 0.4932, 0.5095, 0.9638], ["Lu", 0.6724, 0.6669, 0.6626], ["O", 0.2155, 0.905, 0.7502], ["O", 0.9982, 0.5078, 0.6317], ["Mg", 0.9695, 0.0699, 0.841], ["O", 0.5789, 0.0858, 0.7894], ["Mg", 0.3127, 0.1519, 0.8868], ["Mg", 0.4894, 0.9964, 0.8887], ["Mg", 0.2684, 0.582, 0.8836], ["O", 0.4587, 0.2559, 0.855], ["O", 0.9588, 0.048, 0.7989], ["O", 0.8337, 0.6258, 0.6883], ["O", 0.8266, 0.8724, 0.8508]]}, "structure_after_r2scan": {"lattice_angstrom": [[9.228, 5.328, 0.0], [-9.228, 5.328, 0.0], [0.0, 0.0, 46.093]], "sites_fractional": [["Si", 0.9993, 0.4998, 0.597], ["Si", 0.162, 0.8325, 0.5951], ["Si", 0.9953, 0.9991, 0.5955], ["Si", 0.1647, 0.3323, 0.5959], ["Si", 0.3293, 0.6662, 0.5934], ["Si", 0.3319, 0.1654, 0.5872], ["Si", 0.4985, 0.5031, 0.5947], ["Si", 0.6626, 0.8287, 0.5951], ["Si", 0.4996, 0.9977, 0.5937], ["Si", 0.6672, 0.3324, 0.5956], ["Si", 0.8314, 0.6649, 0.5954], ["Si", 0.8278, 0.1634, 0.5948], ["C", 0.1629, 0.6671, 0.581], ["C", 0.3312, 0.998, 0.5806], ["C", 0.1638, 0.165, 0.5814], ["C", 0.3301, 0.4979, 0.5809], ["C", 0.4987, 0.8316, 0.5804], ["C", 0.4996, 0.3341, 0.5818], ["C", 0.666, 0.6651, 0.5808], ["C", 0.8303, 0.9979, 0.5811], ["C", 0.6639, 0.1665, 0.5806], ["C", 0.8319, 0.4991, 0.5817], ["C", 0.9969, 0.8336, 0.5817], ["C", 0.9981, 0.3315, 0.5823], ["Si", 0.165, 0.6662, 0.5403], ["Si", 0.3329, 0.9989, 0.5391], ["Si", 0.1653, 0.1662, 0.5394], ["Si", 0.3325, 0.4998, 0.5401], ["Si", 0.5005, 0.8331, 0.5399], ["Si", 0.5008, 0.3341, 0.5395], ["Si", 0.6667, 0.6668, 0.5401], ["Si", 0.8324, 0.999, 0.5403], ["Si", 0.6669, 0.1669, 0.54], ["Si", 0.8335, 0.4997, 0.5406], ["Si", 0.9986, 0.8326, 0.5404], ["Si", 0.9998, 0.3337, 0.5409], ["C", 0.1667, 0.5, 0.5264], ["C", 0.3333, 0.8333, 0.5264], ["C", 0.1667, 1.0, 0.5264], ["C", 0.3333, 0.3333, 0.5264], ["C", 0.5, 0.6667, 0.5264], ["C", 0.5, 0.1667, 0.5264], ["C", 0.6667, 0.5, 0.5264], ["C", 0.8333, 0.8333, 0.5264], ["C", 0.6667, 1.0, 0.5264], ["C", 0.8333, 0.3333, 0.5264], ["C", 0.0, 0.6667, 0.5264], ["C", 0.0, 0.1667, 0.5264], ["Si", 0.1667, 0.5, 0.4853], ["Si", 0.3333, 0.8333, 0.4853], ["Si", 0.1667, 1.0, 0.4853], ["Si", 0.3333, 0.3333, 0.4853], ["Si", 0.5, 0.6667, 0.4853], ["Si", 0.5, 0.1667, 0.4853], ["Si", 0.6667, 0.5, 0.4853], ["Si", 0.8333, 0.8333, 0.4853], ["Si", 0.6667, 1.0, 0.4853], ["Si", 0.8333, 0.3333, 0.4853], ["Si", 0.0, 0.6667, 0.4853], ["Si", 0.0, 0.1667, 0.4853], ["C", 0.1667, 0.6667, 0.4716], ["C", 0.3333, 0.0, 0.4716], ["C", 0.1667, 0.1667, 0.4716], ["C", 0.3333, 0.5, 0.4716], ["C", 0.5, 0.8333, 0.4716], ["C", 0.5, 0.3333, 0.4716], ["C", 0.6667, 0.6667, 0.4716], ["C", 0.8333, 0.0, 0.4716], ["C", 0.6667, 0.1667, 0.4716], ["C", 0.8333, 0.5, 0.4716], ["C", 0.0, 0.8333, 0.4716], ["C", 0.0, 0.3333, 0.4716], ["Si", 0.1667, 0.6667, 0.4307], ["Si", 0.3333, 0.0, 0.4307], ["Si", 0.1667, 0.1667, 0.4307], ["Si", 0.3333, 0.5, 0.4307], ["Si", 0.5, 0.8333, 0.4307], ["Si", 0.5, 0.3333, 0.4307], ["Si", 0.6667, 0.6667, 0.4307], ["Si", 0.8333, 0.0, 0.4307], ["Si", 0.6667, 0.1667, 0.4307], ["Si", 0.8333, 0.5, 0.4307], ["Si", 0.0, 0.8333, 0.4307], ["Si", 0.0, 0.3333, 0.4307], ["C", 1.0, 0.5, 0.4171], ["C", 0.1667, 0.8333, 0.4171], ["C", 0.0, 0.0, 0.4171], ["C", 0.1667, 0.3333, 0.4171], ["C", 0.3333, 0.6667, 0.4171], ["C", 0.3333, 0.1667, 0.4171], ["C", 0.5, 0.5, 0.4171], ["C", 0.6667, 0.8333, 0.4171], ["C", 0.5, 1.0, 0.4171], ["C", 0.6667, 0.3333, 0.4171], ["C", 0.8333, 0.6667, 0.4171], ["C", 0.8333, 0.1667, 0.4171], ["Si", 1.0, 0.5, 0.376], ["Si", 0.1667, 0.8333, 0.376], ["Si", 0.0, 0.0, 0.376], ["Si", 0.1667, 0.3333, 0.376], ["Si", 0.3333, 0.6667, 0.376], ["Si", 0.3333, 0.1667, 0.376], ["Si", 0.5, 0.5, 0.376], ["Si", 0.6667, 0.8333, 0.376], ["Si", 0.5, 1.0, 0.376], ["Si", 0.6667, 0.3333, 0.376], ["Si", 0.8333, 0.6667, 0.376], ["Si", 0.8333, 0.1667, 0.376], ["C", 0.1667, 0.6667, 0.3624], ["C", 0.3333, 0.0, 0.3624], ["C", 0.1667, 0.1667, 0.3624], ["C", 0.3333, 0.5, 0.3624], ["C", 0.5, 0.8333, 0.3624], ["C", 0.5, 0.3333, 0.3624], ["C", 0.6667, 0.6667, 0.3624], ["C", 0.8333, 0.0, 0.3624], ["C", 0.6667, 0.1667, 0.3624], ["C", 0.8333, 0.5, 0.3624], ["C", 0.0, 0.8333, 0.3624], ["C", 0.0, 0.3333, 0.3624], ["H", 0.1667, 0.6667, 0.3391], ["H", 0.3333, 0.0, 0.3391], ["H", 0.1667, 0.1667, 0.3391], ["H", 0.3333, 0.5, 0.3391], ["H", 0.5, 0.8333, 0.3391], ["H", 0.5, 0.3333, 0.3391], ["H", 0.6667, 0.6667, 0.3391], ["H", 0.8333, 0.0, 0.3391], ["H", 0.6667, 0.1667, 0.3391], ["H", 0.8333, 0.5, 0.3391], ["H", 0.0, 0.8333, 0.3391], ["H", 0.0, 0.3333, 0.3391], ["Si", 0.0012, 0.499, 0.9999], ["Si", 0.1697, 0.8327, 0.0005], ["Si", 0.0033, 0.9994, 0.0005], ["Si", 0.1677, 0.3336, 0.0003], ["Si", 0.3353, 0.6663, 0.0001], ["Si", 0.3368, 0.1681, 0.0001], ["Si", 0.4977, 0.5008, 1.0], ["Si", 0.6699, 0.8365, 0.0003], ["Si", 0.502, 0.003, 0.9993], ["Si", 0.6679, 0.3354, 0.9988], ["Si", 0.834, 0.664, 1.0], ["Si", 0.8394, 0.1708, 0.9999], ["C", 0.169, 0.6667, 0.0136], ["C", 0.3354, 0.0006, 0.0135], ["C", 0.1691, 0.1669, 0.0136], ["C", 0.3344, 0.5012, 0.0141], ["C", 0.5019, 0.8354, 0.0129], ["C", 0.5016, 0.3357, 0.0134], ["C", 0.6678, 0.6674, 0.0129], ["C", 0.8364, 0.0013, 0.0135], ["C", 0.6686, 0.1685, 0.0127], ["C", 0.8344, 0.4993, 0.0133], ["C", 0.0013, 0.8309, 0.0136], ["C", 0.0027, 0.3351, 0.0141], ["Si", 0.167, 0.6664, 0.0545], ["Si", 0.3337, 0.0001, 0.0545], ["Si", 0.1671, 0.1667, 0.0545], ["Si", 0.3334, 0.5002, 0.0547], ["Si", 0.5002, 0.8338, 0.0543], ["Si", 0.5001, 0.3338, 0.0544], ["Si", 0.6668, 0.6666, 0.0544], ["Si", 0.8338, 0.0002, 0.0545], ["Si", 0.6668, 0.1671, 0.0541], ["Si", 0.8334, 0.4995, 0.0544], ["Si", 0.0, 0.8324, 0.0546], ["Si", 0.0004, 0.3337, 0.0546], ["C", 0.1667, 0.5, 0.0682], ["C", 0.3333, 0.8333, 0.0682], ["C", 0.1667, 1.0, 0.0682], ["C", 0.3333, 0.3333, 0.0682], ["C", 0.5, 0.6667, 0.0682], ["C", 0.5, 0.1667, 0.0682], ["C", 0.6667, 0.5, 0.0682], ["C", 0.8333, 0.8333, 0.0682], ["C", 0.6667, 1.0, 0.0682], ["C", 0.8333, 0.3333, 0.0682], ["C", 0.0, 0.6667, 0.0682], ["C", 0.0, 0.1667, 0.0682], ["Si", 0.1667, 0.5, 0.1093], ["Si", 0.3333, 0.8333, 0.1093], ["Si", 0.1667, 1.0, 0.1093], ["Si", 0.3333, 0.3333, 0.1093], ["Si", 0.5, 0.6667, 0.1093], ["Si", 0.5, 0.1667, 0.1093], ["Si", 0.6667, 0.5, 0.1093], ["Si", 0.8333, 0.8333, 0.1093], ["Si", 0.6667, 1.0, 0.1093], ["Si", 0.8333, 0.3333, 0.1093], ["Si", 0.0, 0.6667, 0.1093], ["Si", 0.0, 0.1667, 0.1093], ["C", 0.1667, 0.6667, 0.1229], ["C", 0.3333, 0.0, 0.1229], ["C", 0.1667, 0.1667, 0.1229], ["C", 0.3333, 0.5, 0.1229], ["C", 0.5, 0.8333, 0.1229], ["C", 0.5, 0.3333, 0.1229], ["C", 0.6667, 0.6667, 0.1229], ["C", 0.8333, 0.0, 0.1229], ["C", 0.6667, 0.1667, 0.1229], ["C", 0.8333, 0.5, 0.1229], ["C", 0.0, 0.8333, 0.1229], ["C", 0.0, 0.3333, 0.1229], ["Si", 0.1667, 0.6667, 0.1639], ["Si", 0.3333, 0.0, 0.1639], ["Si", 0.1667, 0.1667, 0.1639], ["Si", 0.3333, 0.5, 0.1639], ["Si", 0.5, 0.8333, 0.1639], ["Si", 0.5, 0.3333, 0.1639], ["Si", 0.6667, 0.6667, 0.1639], ["Si", 0.8333, 0.0, 0.1639], ["Si", 0.6667, 0.1667, 0.1639], ["Si", 0.8333, 0.5, 0.1639], ["Si", 0.0, 0.8333, 0.1639], ["Si", 0.0, 0.3333, 0.1639], ["C", 1.0, 0.5, 0.1774], ["C", 0.1667, 0.8333, 0.1774], ["C", 0.0, 0.0, 0.1774], ["C", 0.1667, 0.3333, 0.1774], ["C", 0.3333, 0.6667, 0.1774], ["C", 0.3333, 0.1667, 0.1774], ["C", 0.5, 0.5, 0.1774], ["C", 0.6667, 0.8333, 0.1774], ["C", 0.5, 1.0, 0.1774], ["C", 0.6667, 0.3333, 0.1774], ["C", 0.8333, 0.6667, 0.1774], ["C", 0.8333, 0.1667, 0.1774], ["Si", 1.0, 0.5, 0.2185], ["Si", 0.1667, 0.8333, 0.2185], ["Si", 0.0, 0.0, 0.2185], ["Si", 0.1667, 0.3333, 0.2185], ["Si", 0.3333, 0.6667, 0.2185], ["Si", 0.3333, 0.1667, 0.2185], ["Si", 0.5, 0.5, 0.2185], ["Si", 0.6667, 0.8333, 0.2185], ["Si", 0.5, 1.0, 0.2185], ["Si", 0.6667, 0.3333, 0.2185], ["Si", 0.8333, 0.6667, 0.2185], ["Si", 0.8333, 0.1667, 0.2185], ["C", 0.1667, 0.6667, 0.2322], ["C", 0.3333, 0.0, 0.2322], ["C", 0.1667, 0.1667, 0.2322], ["C", 0.3333, 0.5, 0.2322], ["C", 0.5, 0.8333, 0.2322], ["C", 0.5, 0.3333, 0.2322], ["C", 0.6667, 0.6667, 0.2322], ["C", 0.8333, 0.0, 0.2322], ["C", 0.6667, 0.1667, 0.2322], ["C", 0.8333, 0.5, 0.2322], ["C", 0.0, 0.8333, 0.2322], ["C", 0.0, 0.3333, 0.2322], ["H", 0.1667, 0.6667, 0.2554], ["H", 0.3333, 0.0, 0.2554], ["H", 0.1667, 0.1667, 0.2554], ["H", 0.3333, 0.5, 0.2554], ["H", 0.5, 0.8333, 0.2554], ["H", 0.5, 0.3333, 0.2554], ["H", 0.6667, 0.6667, 0.2554], ["H", 0.8333, 0.0, 0.2554], ["H", 0.6667, 0.1667, 0.2554], ["H", 0.8333, 0.5, 0.2554], ["H", 0.0, 0.8333, 0.2554], ["H", 0.0, 0.3333, 0.2554], ["O", 0.4945, 0.4798, 0.6884], ["Mg", 0.8134, 0.9885, 0.6509], ["O", 0.3369, 0.3808, 0.8077], ["O", 0.3179, 0.5288, 0.7456], ["O", 0.8474, 0.1745, 0.965], ["O", 0.4601, 0.6104, 0.8636], ["Lu", 0.6421, 0.4142, 0.7139], ["O", 0.671, 0.8393, 0.9639], ["O", 0.1761, 0.6592, 0.9142], ["O", 0.008, 0.9859, 0.9654], ["Lu", 0.6361, 0.827, 0.8765], ["O", 0.1849, 0.1918, 0.755], ["Mg", 0.712, 0.5268, 0.776], ["O", 0.1479, 0.8022, 0.69], ["O", 0.8714, 0.6766, 0.7984], ["Lu", 0.8253, 0.9627, 0.722], ["Lu", 0.0212, 0.8648, 0.6632], ["O", 0.6641, 0.82, 0.6304], ["Lu", 0.8464, 0.8407, 0.9365], ["Mg", 0.3525, 0.9299, 0.7824], ["Mg", 0.3367, 0.8252, 0.9397], ["O", 0.3853, 0.6945, 0.6824], ["O", 0.7621, 0.5493, 0.863], ["O", 0.3243, 0.6647, 0.6283], ["O", 0.6323, 0.8506, 0.7442], ["O", 0.4598, 0.0258, 0.6844], ["O", 0.1726, 0.3243, 0.6312], ["O", 0.592, 0.9832, 0.8564], ["O", 0.5536, 0.4903, 0.7498], ["Lu", 0.5494, 0.4626, 0.875], ["Mg", 0.0138, 0.3557, 0.8313], ["O", 0.0087, 0.5065, 0.9646], ["O", 0.8825, 0.1329, 0.6846], ["O", 0.4873, 0.3399, 0.9145], ["Mg", 0.516, 0.191, 0.9379], ["Mg", 0.6448, 0.4959, 0.9417], ["Mg", 0.153, 0.7991, 0.8908], ["Lu", 0.0516, 0.1959, 0.8975], ["Lu", 0.3224, 0.3562, 0.722], ["O", 0.7687, 0.3356, 0.6876], ["O", 0.3426, 0.1663, 0.9644], ["O", 0.9419, 0.8626, 0.7398], ["Lu", 0.9399, 0.3259, 0.7103], ["O", 0.9351, 0.1992, 0.8592], ["Mg", 0.523, 0.6499, 0.7555], ["O", 0.3392, 0.6664, 0.9638], ["O", 0.1849, 0.1399, 0.9181], ["Mg", 0.5091, 0.68, 0.9408], ["Lu", 0.3733, 0.5865, 0.8197], ["Mg", 0.8887, 0.7499, 0.8754], ["O", 0.4375, 0.2316, 0.7286], ["Lu", 0.7719, 0.2778, 0.7796], ["Mg", 0.8425, 0.4934, 0.6544], ["Mg", 0.2883, 0.2084, 0.8297], ["Mg", 0.3139, 0.3198, 0.9402], ["O", 0.6089, 0.3366, 0.7927], ["Lu", 0.3297, 0.8304, 0.6589], ["O", 0.0797, 0.5501, 0.73], ["Lu", 0.9911, 0.6917, 0.7255], ["O", 0.6602, 0.3422, 0.9635], ["O", 0.3145, 0.0851, 0.7999], ["Lu", 0.6499, 0.1573, 0.6589], ["Mg", 0.7949, 0.8027, 0.8094], ["O", 0.342, 0.7379, 0.7889], ["Lu", 0.2975, 0.0246, 0.7103], ["Mg", 0.1614, 0.4944, 0.9432], ["Mg", 0.5762, 0.8838, 0.7829], ["Mg", 0.1779, 0.9976, 0.9432], ["Mg", 0.7479, 0.1875, 0.8641], ["O", 0.6562, 0.6605, 0.9123], ["O", 0.805, 0.4565, 0.7471], ["O", 0.8347, 0.6655, 0.6315], ["Mg", 0.5276, 0.1772, 0.8199], ["O", 0.1701, 0.3818, 0.6925], ["O", 0.5019, 0.511, 0.6298], ["O", 0.8307, 0.6559, 0.9635], ["O", 0.2154, 0.4135, 0.9095], ["Mg", 0.0325, 0.2158, 0.774], ["O", 0.1505, 0.1355, 0.8612], ["Lu", 0.6939, 0.0397, 0.9367], ["O", 0.8183, 0.859, 0.6806], ["O", 0.3199, 0.9785, 0.9078], ["Mg", 0.2588, 0.5973, 0.7124], ["O", 0.6682, 0.3317, 0.6312], ["O", 0.0268, 0.3844, 0.7892], ["O", 0.5008, 0.8348, 0.9136], ["O", 0.8063, 0.1449, 0.6297], ["O", 0.8738, 0.1803, 0.7462], ["O", 0.1749, 0.8316, 0.9642], ["O", 0.6483, 0.1627, 0.9063], ["O", 0.4915, 0.9937, 0.6287], ["Mg", 0.1768, 0.5614, 0.7682], ["Mg", 0.4187, 0.2929, 0.7754], ["Lu", 0.1, 0.9799, 0.7727], ["O", 0.8099, 0.326, 0.829], ["Mg", 0.0842, 0.1954, 0.6662], ["O", 0.4997, 0.0053, 0.9628], ["O", 0.0553, 0.76, 0.8551], ["O", 0.1603, 0.0777, 0.6845], ["O", 0.9943, 0.0102, 0.6313], ["O", 0.1703, 0.5371, 0.8445], ["Mg", 0.0123, 0.6627, 0.9428], ["Lu", 0.3328, 0.508, 0.6568], ["Lu", 0.9184, 0.5738, 0.8324], ["O", 0.1664, 0.8481, 0.6303], ["O", 0.8281, 0.9926, 0.9081], ["O", 0.176, 0.3427, 0.9654], ["O", 0.9937, 0.7953, 0.9137], ["O", 0.5916, 0.7181, 0.7988], ["O", 0.4915, 0.5058, 0.9637], ["Lu", 0.6699, 0.6552, 0.6626], ["O", 0.2125, 0.8855, 0.7501], ["O", 0.997, 0.5023, 0.6318], ["Mg", 0.9635, 0.048, 0.8417], ["O", 0.5744, 0.062, 0.7895], ["Mg", 0.3114, 0.1465, 0.8877], ["Mg", 0.4869, 0.9908, 0.8891], ["Mg", 0.2552, 0.5697, 0.8832], ["O", 0.4547, 0.2405, 0.855], ["O", 0.956, 0.0259, 0.7994], ["O", 0.8269, 0.6115, 0.6886], ["O", 0.8158, 0.8512, 0.8514]]}, "definitions": "The barrier for holes is the channel's valence edge less the insulator's, and that for electrons is the insulator's conduction edge less the channel's. By our own rule, the glass's valence edge passes over one filled level for every 20 anions, which in oxides usually puts it 0.2 to 0.7 eV under the highest, and with nitrogen can put it further. Its conduction edge passes over up to as many empty levels that are spread over fewer than ten atoms.", "run_times": ["r²SCAN and HSE06 on the channel's crystal (8 atoms): 8 s on 16 vCPUs (Intel Xeon).", "melt, quench and vibrations of the glass with PET-MAD, 6 runs (110 atoms): 1,781 to 2,614 s each on 4 vCPUs (AMD EPYC).", "r²SCAN relaxation of the glass in the DFT code, 6 runs (110 atoms): 195 to 637 s each on 16 vCPUs (Intel Xeon).", "levels of the glass in the DFT code, once with HSE06 and twice with dielectric-dependent PBE0, 6 runs (110 atoms): 426 to 888 s each on 16 vCPUs (AMD EPYC, Intel Xeon).", "melt and quench of the insulator on the channel with PET-MAD, 10 runs (290 atoms): 672 to 1,357 s each on 16 vCPUs (AMD EPYC, Intel Xeon).", "r²SCAN relaxation of the stack in the DFT code, 10 runs (386 atoms): 282 to 606 s each on 16 vCPUs (Intel Xeon)."]}